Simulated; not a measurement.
{"material": "amorphous Al₃₅Ti₃₅La₃₀ oxide", "family": "amorphous high-κ oxides", "design": {"base": "La", "second": "Al", "second_percent": 35, "third": "Ti", "third_percent": 35, "fourth": null, "fourth_percent": 0, "nitrogen": 0}, "nominal_atomic_percent": {"Al": 13.08, "La": 11.21, "O": 62.62, "Ti": 13.08}, "method": "One cell of this glass, which learned potentials quenched from the melt and DFT then relaxed. One cell's values scatter about the glass's. Springs kept the hot anions from pairing. So fast a quench leaves more disorder than a real glass has, and the composition may really crystallise or unmix. VASP then calculated the cells in r²SCAN+rVV10 at one k-point, without spin. A cell counts as relaxed if no force is over 0.15 eV/Å. A learned potential proposes how the ions follow a strain or a field, and directions in which it slides are pinned. That can leave one cell's modulus a fifth too high. The moduli are Voigt's averages, an upper bound. Neighbours are counted within 1.32 times the cation's usual distance to its three nearest anions, and their means are over the cations. The mean bond length averages each kind of bond's median. The formation energy is from the elements' crystals and molecules, whose runs had their own cutoff and k-meshes, with no correction. The electrons' responses are plain r²SCAN's. The spectrum is of independent electrons on a finer mesh, with the empty bands raised by HSE06's shift. Tauc's line is fitted where α is 30,000 to 200,000 per cm, and no gap is given where it ends well below the cells' lowest transitions. The index is at 633 nm, from ε∞ in a finite field, with that spectrum's dispersion.", "check_against_measurements": {"summary": "Against measurements on dense films and bulk glasses of oxides and oxynitrides, this method's mean error, and its root-mean-square error in a change, were: density 1% low and 5% (45 cases); Young's modulus 18% low and 21% (29 cases); index 1% high and 3% (34 cases); dielectric constant κ 3% low and 37% (76 cases); Tauc gap 13% low and 23% (31 cases, and 1 with no value). Over amorphous materials of all sorts, they were 1% high and 2% for 50 bond lengths, and 1% high and 13% for 53 coordination numbers. No formation energy or thermal conductivity was compared.", "properties": {"density": {"bar": "met", "least_change_taken_as_resolved": "12%"}, "Young's modulus": {"bar": "missed, with an error in a change of 21% (23% among films), against a bar of 11% and 64% for predicting no change", "least_change_taken_as_resolved": "26%"}, "refractive index": {"bar": "missed, with an error in a change of 4.1% among films, against a bar of 3.5% and 19% for predicting no change", "least_change_taken_as_resolved": "7%"}, "dielectric constant κ": {"bar": "missed, with an error in a change of 37% (45% among films), against a bar of 15% and 90% for predicting no change", "least_change_taken_as_resolved": "57%"}, "Tauc gap": {"bar": "missed, with an error in a change of 23%, against a bar of 9% and 39% for predicting no change", "least_change_taken_as_resolved": "26%"}, "mean bond length": {"bar": "missed, with an error in a change of 2.7% among films, against a bar of 2% and 22% for predicting no change", "least_change_taken_as_resolved": "4%"}, "mean coordination number": {"bar": "missed, with an error in a change of 13% (15% among films), against a bar of 10% and 69% for predicting no change", "least_change_taken_as_resolved": "17%"}}}, "known_limit": "In the comparison with measurements, five of nine films with much La or Zr had a calculated κ of 1.6 to 1.8 times the measured one, though two of LaLuO₃ had a third too little. So a rise in κ that comes from adding either may not be real.", "atoms_in_the_cell": {"Al": 13, "La": 11, "O": 62, "Ti": 13}, "density_g_per_cm3": 4.547, "youngs_modulus_gpa": 96.768, "mean_coordination": 5.459, "mean_bond_length_angstrom": 2.103, "formation_energy_ev_per_atom": -3.448, "bulk_modulus_gpa": 79.281, "shear_modulus_gpa": 37.317, "failures": [], "structure_from_the_learned_potential": {"cubic_cell_side_angstrom": 10.814, "positions_angstrom": {"Al": [[0.873, 6.968, 9.322], [0.519, 4.117, 0.511], [8.678, 10.227, 4.338], [4.621, 0.881, 9.494], [6.777, 9.49, 2.354], [10.338, 6.605, 0.926], [7.434, 5.29, 6.665], [7.486, 7.513, 0.584], [6.552, 9.554, 9.286], [6.149, 3.045, 8.224], [3.874, 10.28, 3.157], [1.956, 5.497, 2.833], [9.461, 8.982, 9.427]], "La": [[2.573, 7.193, 6.072], [3.635, 7.757, 0.596], [5.7, 1.897, 3.945], [8.586, 1.349, 10.479], [2.823, 4.266, 8.727], [2.929, 0.382, 6.298], [0.573, 1.834, 3.001], [5.575, 4.908, 1.662], [8.855, 6.739, 4.046], [5.933, 8.606, 5.619], [1.533, 10.51, 9.577]], "O": [[8.975, 4.862, 5.955], [8.69, 10.533, 8.653], [6.139, 8.07, 1.537], [6.596, 9.619, 7.536], [9.385, 1.055, 4.089], [7.494, 8.826, 3.854], [8.292, 10.317, 1.847], [10.783, 8.639, 8.223], [0.726, 0.043, 7.28], [7.37, 3.012, 4.912], [2.157, 2.361, 7.623], [10.214, 2.767, 1.017], [3.874, 2.316, 5.382], [1.998, 3.084, 0.807], [6.813, 6.308, 5.387], [5.987, 4.325, 7.017], [2.063, 8.183, 9.833], [6.185, 0.268, 10.038], [2.051, 4.0, 3.779], [7.845, 8.632, 10.087], [10.768, 1.839, 9.167], [1.2, 5.354, 10.218], [10.486, 7.178, 6.016], [2.877, 8.998, 2.572], [7.169, 0.162, 5.217], [1.51, 6.885, 3.877], [0.566, 10.441, 2.22], [0.558, 7.952, 1.632], [4.699, 2.632, 9.121], [1.417, 9.211, 5.251], [5.208, 4.325, 3.93], [1.196, 1.821, 5.251], [4.875, 2.736, 1.633], [5.331, 8.279, 9.651], [6.65, 1.539, 7.552], [3.664, 10.685, 8.404], [3.366, 5.863, 1.858], [5.471, 10.6, 2.544], [1.368, 6.201, 7.799], [9.791, 3.622, 3.605], [10.197, 10.043, 10.689], [7.519, 3.513, 9.321], [4.773, 6.99, 7.281], [4.223, 9.965, 4.838], [3.044, 1.03, 2.876], [0.613, 3.949, 6.464], [9.305, 1.84, 6.738], [3.427, 0.679, 0.023], [9.413, 5.018, 0.359], [10.117, 7.31, 10.102], [7.57, 2.8, 1.531], [10.034, 8.981, 3.678], [7.791, 5.324, 2.561], [6.985, 6.021, 10.654], [7.438, 6.199, 8.192], [3.294, 4.857, 6.248], [9.128, 9.727, 6.039], [4.423, 5.717, 9.839], [8.938, 7.562, 1.604], [4.342, 6.831, 4.663], [9.797, 5.034, 8.499], [0.433, 5.318, 1.907]], "Ti": [[10.541, 5.424, 6.925], [2.33, 3.325, 5.448], [3.346, 1.961, 1.302], [8.325, 5.112, 9.597], [1.179, 8.628, 3.307], [5.588, 6.673, 8.851], [7.778, 0.288, 7.036], [9.969, 9.456, 1.652], [10.72, 9.083, 6.442], [0.29, 1.896, 7.425], [5.009, 5.319, 5.361], [8.843, 3.9, 1.99], [9.03, 2.693, 5.063]]}}, "structure_relaxed_by_dft": {"cubic_cell_side_angstrom": 10.846, "positions_angstrom": {"Al": [[0.979, 6.934, 9.467], [0.521, 4.104, 0.499], [8.697, 10.24, 4.377], [4.611, 0.886, 9.523], [6.794, 9.477, 2.379], [10.364, 6.608, 0.948], [7.528, 5.259, 6.679], [7.523, 7.443, 0.584], [6.704, 9.598, 9.274], [6.206, 3.025, 8.256], [3.858, 10.303, 3.209], [2.019, 5.522, 2.773], [9.487, 8.957, 9.487]], "La": [[2.494, 7.04, 5.988], [3.79, 7.83, 0.618], [5.633, 1.894, 4.038], [8.531, 1.28, 10.62], [2.949, 4.367, 8.744], [2.805, 0.473, 6.276], [0.563, 1.861, 2.983], [5.624, 4.856, 1.627], [8.885, 6.731, 4.049], [5.874, 8.593, 5.607], [1.506, 10.492, 9.673]], "O": [[9.068, 4.808, 5.977], [8.534, 10.474, 8.754], [6.192, 8.045, 1.542], [6.567, 9.616, 7.507], [9.411, 1.032, 4.095], [7.518, 8.83, 3.891], [8.278, 10.322, 1.838], [10.814, 8.787, 8.294], [0.71, 0.106, 7.319], [7.418, 2.957, 4.881], [1.742, 2.765, 7.589], [10.217, 2.762, 1.034], [3.761, 2.353, 5.421], [1.957, 3.01, 0.839], [6.903, 6.304, 5.415], [6.094, 4.29, 7.03], [2.093, 8.206, 9.977], [6.165, 0.237, 10.049], [2.201, 3.98, 3.631], [7.886, 8.538, 10.108], [10.699, 1.622, 9.361], [1.298, 5.294, 10.242], [10.342, 7.299, 6.122], [2.875, 9.025, 2.599], [7.169, 0.142, 5.216], [1.515, 6.91, 3.814], [0.553, 10.467, 2.241], [0.513, 7.984, 1.665], [4.722, 2.647, 9.15], [1.404, 9.211, 5.314], [5.282, 4.329, 3.956], [0.991, 2.098, 5.28], [4.861, 2.699, 1.686], [5.419, 8.325, 9.651], [6.591, 1.515, 7.522], [3.542, 0.046, 8.393], [3.449, 5.916, 1.837], [5.464, 10.561, 2.594], [1.357, 6.302, 7.888], [9.792, 3.627, 3.583], [10.184, 10.009, 10.759], [7.584, 3.444, 9.349], [4.88, 6.941, 7.329], [4.184, 10.078, 4.911], [3.019, 1.011, 2.924], [0.914, 4.893, 5.79], [9.268, 1.878, 6.81], [3.452, 0.639, 0.052], [9.51, 5.007, 0.343], [10.21, 7.272, 10.119], [7.552, 2.815, 1.532], [10.042, 9.016, 3.719], [7.825, 5.346, 2.521], [7.069, 5.959, 10.649], [7.591, 6.153, 8.207], [3.452, 4.841, 6.294], [9.176, 9.877, 6.097], [4.516, 5.779, 9.918], [8.966, 7.557, 1.609], [4.394, 6.843, 4.696], [9.927, 4.79, 8.471], [0.485, 5.337, 1.874]], "Ti": [[10.59, 5.583, 6.89], [2.254, 3.48, 5.383], [3.335, 1.923, 1.337], [8.471, 5.033, 9.557], [1.166, 8.666, 3.313], [5.713, 6.697, 8.906], [7.715, 0.248, 7.028], [9.982, 9.463, 1.687], [10.745, 9.165, 6.511], [0.111, 1.834, 7.625], [5.094, 5.324, 5.396], [8.853, 3.896, 1.977], [9.078, 2.66, 5.052]]}}, "run_times": ["melt and quench on the learned potential PET-MAD-S 1.6 (with VASP's single points, to correct its pressure), 6 runs (99 atoms): 6,549 to 7,319 s each on 4 vCPUs (AMD EPYC).", "r²SCAN+rVV10 relaxation in VASP, 6 runs (99 atoms): 606 to 2,196 s each on 16 vCPUs (AMD EPYC, Intel Xeon).", "r²SCAN response to a field in VASP, 4 runs (99 atoms): 2,703 to 3,509 s each on 16 vCPUs (AMD EPYC, Intel Xeon).", "r²SCAN+rVV10 force constants in VASP, 4 runs (99 atoms): 586 to 1,634 s each on 16 vCPUs (AMD EPYC, Intel Xeon).", "r²SCAN+rVV10 elastic constants in VASP, 6 runs (99 atoms): 1,277 to 1,969 s each on 16 vCPUs (AMD EPYC, Intel Xeon).", "HSE06 levels in VASP, 4 runs (99 atoms): 256 to 488 s each on 16 vCPUs (AMD EPYC, Intel Xeon).", "r²SCAN optical spectrum in VASP, 4 runs (99 atoms): 947 to 1,177 s each on 16 vCPUs (AMD EPYC, Intel Xeon).", "r²SCAN response to a field in VASP (again, by damped steps, as the Born charges had missed their sum rule) (99 atoms): 2,221 s on 16 vCPUs (Intel Xeon)."]}